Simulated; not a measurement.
{"fragment": "Al(C2H5)3F", "formula": "AlC6H15F", "face": "RuAl(100)", "about": "Part of a network of reactions for the thermal atomic layer deposition of RuAl on itself. The slab was cut from the crystal at rev-vdW-DF2's lattice (a = 2.993 Å), and is 8.8 Å thick, with its lowest 57% of atoms held and Al outermost. In rev-vdW-DF2 it had the lowest surface energy of 8 endings of 5 low-index faces that aren't polar, each in its smallest cell, at chemical potentials midway between those of the film's equilibria with its two neighbouring solids. In rev-vdW-DF2's tests of this slab with Cl, CO and an adatom, a finer k-mesh than the energies' moved an energy of adsorption by up to 0.02 eV (0.9%), a wider cell (where the site was the same) by 0.02 eV (0.9%), and more held layers by 0.02 eV (1.2%), where the percentages are of those energies' mean size.", "method": "Plane-wave PAW DFT. rev-vdW-DF2 made the structures and vibrations, from starts that learned potentials proposed, and r²SCAN+rVV10, optB88-vdW and RPBE are single points on those structures. optB88-vdW is close kin to rev-vdW-DF2, so their agreement shows little, and RPBE has no dispersion, so it binds large fragments too weakly. A star marks what is adsorbed. Each fragment is alone in its cell on a clean face, where a film that grows is crowded and rough. Energies are electronic, with no zero-point energy unless they say so. The slab is Al48Ru36, with its lowest 48 atoms held, in a cell of 1.07 nm² by 30 Å, with a dipole correction. Its k-mesh is 2×2 shifted for structures and 3×3 for energies, which are extrapolated from a Gaussian smearing of 0.2 eV. Each energy had a search for lower electronic states. rev-vdW-DF2's also tested for a magnet, and the other methods have spin only where it found one. Free molecules and solids were relaxed in rev-vdW-DF2 too, in cells and meshes of their own, and each method has one cutoff for them and the slab. Atoms count as bonded within 1.22 times the sum of their covalent radii plus 0.1 Å, and hollows of different stacking aren't told apart. Wavenumbers are with the slab held still, so by the reduced mass the stretch of a bond to one of its atoms is too low, by up to about half where that atom is much the lighter.", "search": "The learned potential PET-MAD relaxed 112 starts, which were made by docking it at random sites. It then tried 96 changes to the lowest. Another learned potential relaxed 144 more starts. DFT relaxed 5 of the proposed structures.", "known_errors": ["Against 9 binding energies of H, O and small molecules on Ru, Rh and Ir, derived from measurements, the mean absolute error was 0.33 eV (29% of the mean size) in rev-vdW-DF2, 0.49 (43%) in r²SCAN+rVV10, 0.33 (29%) in optB88-vdW and 0.29 (25%) in RPBE. In rev-vdW-DF2, all of them were too strong. RPBE's error is mostly that of NH₃ and two alkanes, which it binds too weakly or not at all. In rev-vdW-DF2, 7 differences between them of over 0.2 eV (0.61 on average) were 25% off, and 100% had the right sign. So rev-vdW-DF2 missed our pass mark (0.2 eV and 25%, with differences under 50% off and 85% right in sign). Trends between faces are barely tested. No measured case had a halogen, a precursor or a large ligand, or was on Mo or a compound.", "In all 26 whole reactions that were checked against tabulated enthalpies (of metal halides, carbonyls and RuO₄), all four methods put the way from the gaseous precursor to the film too far uphill, by a mean 1.6 to 1.9 eV a molecule (47% to 57% of the mean size). Their spread doesn't show this error, and how it's shared among the steps is unknown.", "A random 75 early fragments were searched again, about three times as hard and from another seed. In rev-vdW-DF2 that found a state over 0.1 eV lower (3% of a mean formation energy) in 6 of them, by at most 0.8 eV. The larger ones among them had had about 50 to 65 starts on PET-MAD, where later ones have 112."], "first_starts_that_became_something_else_on_PET-MAD": {"Al(C2H5)2F* + C2H5*": 21}, "formation_energy_eV": {"reaction": "Al(solid) + 6 CH4(g) + HF(g) → Al(C2H5)3F* + 5 H2(g)", "rev-vdW-DF2": 0.63, "r²SCAN+rVV10": 0.89, "optB88-vdW": 0.15, "RPBE": 2.5, "range": "2.35 eV, 225% of their mean size (0.74 eV without RPBE)", "signs": "agree"}, "in_rev-vdW-DF2": {"bonded": "F to 1 Al", "bonds_to_the_slab_Å": {"F23–Al(s)": [1.83]}, "own_bonds_Å": {"Al1–C2": 1.99, "C2–C5": 1.54, "Al1–C9": 1.99, "C9–C12": 1.53, "Al1–C16": 2.03, "C16–C19": 1.52, "Al1–F23": 1.87}, "bader_charge_e": -1.04, "bader_charges_e": {"Al1": 2.33, "C2": -0.62, "C5": 0.03, "C9": -0.62, "C12": 0.03, "C16": -0.63, "C19": 0.03, "F23": -0.96}, "work_function_eV": {"clean": 3.36, "with_it": 3.86}, "largest_move_of_a_slab_atom_Å": 0.16, "poses_and_their_eV_above_it_on_the_structures_mesh": [["F to 1 Al", 0.0], ["F to 1 Al", 0.17]], "structure_Å": "Al1 0.00 0.00 3.58; C2 1.18 -1.37 4.41; H3 1.67 -0.94 5.30; H4 0.56 -2.20 4.79; C5 2.25 -1.92 3.46; H6 2.90 -2.69 3.92; H7 1.79 -2.40 2.57; H8 2.92 -1.13 3.09; C9 -1.73 0.55 4.40; H10 -1.53 1.17 5.29; H11 -2.25 -0.35 4.78; C12 -2.66 1.31 3.44; H13 -2.90 0.70 2.55; H14 -2.19 2.24 3.07; H15 -3.62 1.60 3.89; C16 1.01 1.52 2.68; H17 0.21 1.97 2.06; H18 1.72 0.94 2.05; C19 1.76 2.59 3.47; H20 2.26 3.34 2.83; H21 1.07 3.15 4.13; H22 2.53 2.15 4.11; F23 -0.54 -0.82 1.99; Al(s) -0.52 -0.79 0.16"}, "doubts": ["Some of these results are doubtful; see the notes after them."], "notes_on_the_results": {"doubts": ["In DFT 3 of its 5 starts didn't stay whole, and the lowest of those became Al(C2H5)2F* + C2H5*, so this minimum may be a high and short-lived one, whose energy is no guide to how strongly the face binds it."]}, "run_times": ["a search for a fragment's poses with the learned potential PET-MAD (107 atoms): 774 s on 16 vCPUs (Intel Xeon).", "relaxations with a learned potential, and not DFT (107 atoms): 42 s on one shared H100.", "rev-vdW-DF2 relaxation of a slab, 6 runs (84 to 107 atoms): 28 to 176 s each on 16 vCPUs (AMD EPYC).", "rev-vdW-DF2 single point on a slab, with a search for lower electronic states, 3 runs (84 to 107 atoms): 17 to 1,013 s each on 16 vCPUs (AMD EPYC, Intel Xeon).", "r²SCAN+rVV10 single point on a slab, with a search for lower electronic states, 2 runs (84 to 107 atoms): 123 to 243 s each on 16 vCPUs (AMD EPYC, Intel Xeon).", "optB88-vdW single point on a slab, with a search for lower electronic states, 2 runs (84 to 107 atoms): 52 to 216 s each on 16 vCPUs (AMD EPYC, Intel Xeon).", "RPBE single point on a slab, with a search for lower electronic states, 2 runs (84 to 107 atoms): 26 to 63 s each on 16 vCPUs (AMD EPYC, Intel Xeon).", "rev-vdW-DF2 force constants of an adsorbate by finite differences in the DFT code, 4 runs (107 atoms): 574 to 1,033 s each on 16 vCPUs (AMD EPYC, Intel Xeon)."]}